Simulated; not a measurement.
{"formula": "GeSiO4", "space_group": "P3_121", "property": "point defect", "of": {"defect": "interstitial Si"}, "method": {"name": "r²SCAN supercell at one k-point, searched from several starting structures in PBEsol, corrected for its size, and set against HSE06's band edges", "program": "VASP 6.6.1, with our DFT code for the band edges and the permittivity, and pydefect 0.10.1 for the correction", "known_error": "This sort of defect wasn't checked systematically, but donors' levels deeper than 0.1 eV were 0.4 eV from measured ones on average, and anion vacancies' 0.6 eV; formation energies were 0.5 eV off for Schottky and Frenkel pairs, nearly all in halides, and a like calculation of neutral oxygen vacancies was 0.8 eV off."}, "notes": ["Charges from +4 to −2 were calculated, in a supercell of 72 atoms whose images lie 9.9 Å apart. There, at one mean-value k-point, away from Γ, VASP relaxed 26 defect structures with PBEsol, and then, with r²SCAN, the best at each charge that the defect held. A relaxation stops, often at its first step in the second functional, once it is predicted to gain under 4 meV more in the first or 8 meV in the second, and that gain is counted. One that runs out of steps may have up to 50 meV left. The size correction (after Kumagai and Oba) uses a static permittivity of 5.1 to 5.3 by axis.", "The remaining notes are on the crystal's structure and ground state.", "The gap in r²SCAN is typically 20 to 30% too narrow, by our tests."], "caution": "Some of these results are doubtful; see the notes after them.", "structure": {"cell": {"a": 4.95, "c": 11.063}, "sites": [["Ge", "3a", 0.4577, 0, "1/3"], ["Si", "3b", 0.4588, 0, "5/6"], ["O", "6c", 0.1063, 0.7015, 0.2791], ["O", "6c", 0.1254, 0.7195, 0.7867]], "relaxed_in": "r²SCAN", "starting_structure": "an ordered model of a disordered alloy, made by putting other elements into a structure from the Materials Project or the Crystallography Open Database and relaxing it with the learned potential PET-OMat"}, "values": {"host_band_gap_eV": 6.5, "stable_charges": null, "transition_levels": [{"charges": "+4/+3", "above_valence_band_eV": 0.9, "below_conduction_band_eV": 5.61}, {"charges": "+3/+2", "above_valence_band_eV": 0.97, "below_conduction_band_eV": 5.54}, {"charges": "+2/+1", "above_valence_band_eV": 3.69, "below_conduction_band_eV": 2.81}, {"charges": "+1/0", "above_valence_band_eV": null, "below_conduction_band_eV": null}], "formation_energy_with_fermi_level_at_valence_band_top_eV": {"+4": -4.18, "+3": -3.28, "+2": -2.32, "+1": 1.37, "0": null}, "formation_energy_with_fermi_level_in_mid_gap_eV": 4.19, "growth_for_these_energies": {"favours_the_defect": "most", "chemical_potentials_from_elements_at_0_K_eV": {"Si": -3.61}, "in_equilibrium_with": ["the phases into which the crystal would decompose, in its place", "elemental Ge", "solid SiO₂ from the Materials Project"]}, "opposite_growth": {"chemical_potentials_from_elements_at_0_K_eV": {"Si": -6.86}, "in_equilibrium_with": ["the phases into which the crystal would decompose, in its place", "O₂ gas at 1000 K and 1 bar", "solid GeO₂ from the Materials Project"], "adds_to_formation_energy_eV": 3.25}, "unpaired_electrons": {"+4": 0, "+3": 1, "+2": 0, "+1": 1}, "capture_of_a_carrier": {"charge_before": 1, "captures": "hole", "zero_phonon_line_eV": 3.69, "relaxation_energy_eV": 2.14, "mean_phonon_energy_meV": 50, "huang_rhys_factor": null, "classical_barrier_to_nonradiative_capture_eV": 0.28, "emission_peak_if_radiative_eV": 1.55, "emission_width_at_300_K_eV": 0.89}}, "ground_state": {"method": "r²SCAN", "program": "our DFT code", "energy_above_hull_meV_per_atom": 41, "magnetic_order": "none"}, "notes_on_the_results": {"notes": ["Aligned by the mean electrostatic potential, HSE06's valence-band top lies 0.86 eV below r²SCAN's, and its conduction-band bottom 0.36 eV above r²SCAN's, whose gap is 5.28 eV with the supercell's settings. Unless it is said below, a deep level stays put while those edges move, so its depth changes by that edge's shift.", "The level (+1/0) isn't given: a further electron may well be held like the one before it, but this method can't show how deeply. Whatever that state's energy, the charges +1 and −1 cross 5.49 eV above the valence-band top and 1.01 eV below the conduction-band bottom, so the donor level is at least that deep.", "At a charge of +2, it has 4 O at 1.60 to 1.83 Å, and one Ge atom has moved 1.8 Å away from it. At a charge of +1, with one unpaired electron and 49% of the atoms' spin on one Ge, it has 4 O at 1.59 to 1.71 Å, and one Ge atom has moved 2.2 Å away from it. At a charge of +3, with one unpaired electron and 61% of the atoms' spin on one Ge and one O, it has 5 O at 1.59 to 1.87 Å, and one Ge atom has moved 1.8 Å away from it. At a charge of +4, it has 5 O at 1.58 to 1.82 Å, and one Si atom has moved 1.8 Å away from it. At a charge of −2, it has 2 O at 1.65 to 1.70 Å, and one O atom has moved 1.6 Å off its site.", "These energies put the crystal 41 meV per atom above its competing phases of other formulas, so it is taken as level with them, which narrows the chemical potentials' range or fixes them. From its element at 0 K, whatever else that would form, it costs 3.61 eV less.", "At a charge of +1 the defect can capture a hole from the valence-band top, which frees 3.69 eV. The atoms then move, by 11.6 amu^½ Å in mass-weighted distance, and give 2.14 eV to phonons, so the emission peaks at 1.55 eV. Of that relaxation, 0.15 eV is the correction for the cell's size, mostly for the ions' polarisation beyond it. The motion and its forces are only those within the cell. By the forces that set off that motion, the phonons' mean energy is 50 meV, and so the Huang–Rhys factor is 43. That makes the band 0.77 eV wide at half its height in the cold, and 0.89 eV at 300 K. The two states' parabolas cross 0.28 eV up, which is the classical barrier to capture without light. Any error in HSE06's gap passes into these energies. Stiff modes rule the phonons' mean energy, and far softer ones the atoms' motion, so that Huang–Rhys factor can't be trusted. The hole is taken from its band's edge, though by this method it first traps itself in this crystal, by 0.80 eV, which would lower the zero-phonon line by as much. In our tests in GaN, this method's emission peaks were 0.15 to 0.9 eV too low.", "These further numbers aren't settled. By r²SCAN's own states, at +4, +3, +2, +1, 0, −1 and −2, (+1/−2) lies 1.12 eV below the conduction-band bottom, and (+1/0) lies 0.01 eV inside the conduction band.", "Whether a charge more negative than 0 is stable isn't known, since that turns on an energy that this method can't give.", "These numbers aren't settled, and are only for information. The charges that came out stable are +4, +3, +2, +1 and −2. With the Fermi level at the valence-band top, the formation energy came out at 7.63 eV or less at a charge of 0, 12.36 eV at −1 and 17.52 eV at −2. A bound isn't a run's energy, but that of the next charge with a weakly bound carrier added. Counted from the valence-band top, the runs put the level (+1/−2) at 5.38 eV.", "O₂ is taken as no richer than at 1000 K and 1 bar, and all else is at 0 K. With the Fermi level less than 1.16 eV above the valence-band top its energy is below zero, so it would form until it had pushed the Fermi level back.", "The size correction reaches 6.0 eV, so the energy at a charge of +4, +3 and +2 is less sure. By this method, the last hole at a charge of +4 is bound hardly more deeply, if at all, than one that traps itself in the perfect crystal, which gains 0.80 eV with its self-interaction avoided. So it may belong or pass to the host, and that charge may not be stable. The charge +3 is stable by only 0.03 eV, which is within this method's error, so it may not be stable at all. Each charge's spin was chosen in PBEsol, at a k-point that splits degenerate levels, so a higher one may be the true one. Only its likeliest places were calculated, so a lower one may have been missed. At a charge of +1 it has pushed one Ge so far that it may have taken that atom's site, and left that atom as the interstitial. The two may then cost less apart. Only the nearest neighbours are listed, so longer bonds may be left out. HSE06 often makes so wide a gap too narrow, by a few tenths of an eV or, in the widest, by over 2 eV, so levels may lie further from one edge or both than is given, and one just inside the true gap may be missed. The edges' error also passes into the formation energies of charged states, and of those with a shallow or localised carrier."]}, "run_times": {"this_property": ["Our DFT code, r²SCAN single point (18 atoms, 50 k-points): 7 s on 4 vCPUs (AMD EPYC).", "Our DFT code, HSE06 single point with band energies (18 atoms, 36 k-points, bands at 1 k-point): 31 s on 16 vCPUs (AMD EPYC).", "Our DFT code, r²SCAN single point with band energies (18 atoms, 108 k-points, bands at 4 k-points): 14 s on 4 vCPUs (AMD EPYC).", "Our DFT code, r²SCAN DFPT Γ-point phonons, permittivity and Born charges with their ground state (18 atoms, 50 k-points, 50-point k-mesh for the density and further k-points of its own for the field's response): 34 s on 16 vCPUs (AMD EPYC).", "pydefect, finite-size charge corrections, 30 runs: 2 to 3 s each on 4 vCPUs (AMD EPYC), summing to 65 s.", "Its runs, timed or not, include those on the perfect crystal, and any on an element, but not those behind its hull of competing phases."]}}